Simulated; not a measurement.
{"film": "hydrogenated amorphous silicon, with 10% H", "gas": "HCl", "bond": "Si–H", "reaction": "Si–H + HCl → Si–Cl + H₂", "method": "Plane-wave PAW DFT in VASP 6.6.1, at Γ, in fixed periodic cells with one molecule and no spin. The learned potential PET-MAD, with D3(BJ), proposed paths from each bond's roomiest sides, chose the bonds that DFT repeats, and chose the optimiser's steps. r²SCAN+rVV10 converged every minimum and saddle on its own forces at 400 eV, and relaxed down both sides of each saddle. Vibrations, and the energies that an outcome or a doubt quotes, are also at those settings. The other energies are single points at those structures, at 600 eV and with harder PAW datasets for most non-metals, in r²SCAN+rVV10, r²SCAN, rev-vdW-DF2 and PBE0-D3(BJ), of which the last three may prefer other structures. The top and the products were also tried as a triplet and with opposed spins, in r²SCAN+rVV10.", "cells": "The film is modelled by 6 periodic cells, with no surface, which were chosen from 20 for a low energy, a wide gap and few dangling bonds. First learned NEP potentials quenched them from the melt at a median of about 20 K/ps and a chosen density, with springs against gas molecules, and the learned PET-MAD-S 1.6 annealed those. r²SCAN, in an earlier build of our DFT code, then aged each by keeping whichever of over 100 local disturbances lowered it, and r²SCAN+rVV10 relaxed it to zero stress. This record uses 3 of them, with their atoms relaxed again in VASP.", "atoms_in_a_cell": {"H": 12, "Si": 108}, "check_against_measurements": "These reactions missed our check against the literature, which is thin, and covers only H₂O and H₂ at Si–O, Ge–O, Si–Si and Si–N. With zero-point energies, r²SCAN+rVV10's lowest energies of reaction were 0.5 to 1.6 eV under four measured enthalpies, in silica, a sodium silicate and amorphous silicon, with one sign right. That mean error of 1.1 eV, or 530% of their size, misses both our first mark of 35% and the looser 0.3 eV that replaced it. Looking afterwards, we found each measured value between our lowest and typical ones, so these quickly made cells' most strained bonds are probably weaker than those that such measurements see. Only two of three measured orders were right, as H₂ came out harder to free from silicon than from its nitride. Two barriers met their mark of 25% on average, which says little: H₂'s release from silicon was 36% too high, and SiO₂'s typical barrier for H₂O matched a value that a model only extrapolates from the growth of cracks.", "known_errors": "In 14 such reactions of small molecules, all four functionals put the top too low against CCSD(T), by 0.16 to 0.23 eV on average (12 to 18%). So their agreement doesn't bound the error, and a rate may be 10³ to 10⁴ times too high at 25 °C, though tunnelling would raise the true one. Their energies of reaction were 0.03 to 0.05 eV off (4 to 8%). At 26 bonds in films, none of them a sulphide or selenide, our second DFT code agreed in r²SCAN+rVV10 to about 0.01 eV (1 to 2%). So did a 2×2×2 mesh, but for In₂O₃ and silicon's Si–Si, where it was 0.05 to 0.08 eV higher (3 to 13%). The search can miss the molecule's lowest pose near a bond, which leaves a barrier too low. The rest is by the learned potential. In a cell twice as wide, tops moved by 0.05 eV on average (3%) and products by 0.08 eV (13%), mostly down. The choice of random bonds leaves a typical value unsure by about 0.2 eV (11% of a top, and 27% of an energy of reaction), and a lowest value depends on these cells' few most strained bonds. In eight cases of silicon's compounds with no metal, a search with twice the effort moved no lowest or median top or energy of reaction by over 0.07 eV (7% of their mean size).", "definitions": "The molecule H–Y splits across one of the film's bonds M–X, to give M–Y and X–H. Here M is Si, X is H, and Y is the molecule's Cl. Energies over the free gas include the strain of making room in a cell of fixed volume, which a surface would spare, and which can outweigh the bonds' own energies in a dense film or for a large molecule. The molecule reacts alone, inside the film. A second molecule, a surface, a charge or a radical can lower the barrier greatly. Other reactions, as where H goes to an atom that isn't bonded to M, weren't searched, and may be easier or end lower. These products too may lie lower once they have moved further apart. The top is the path's highest saddle, and the barrier counts from the lowest minimum found before it, which is usually the intact molecule near the bond or bound to M. Its way through the film to that minimum isn't included, and may be the slower step. The potential also proposed other forms of the molecule and of the products near the path's two ends, and the ways between those and the path weren't followed. The energy of reaction is that of the products' lowest form found, with the molecule that leaves taken to the gas. Where the film relaxed lower once the gas was taken away, energies count from that. Rates are for one bond, by harmonic transition-state theory, with no tunnelling or back reaction. Only the molecule, M, X and X's own H vibrate, none more softly than 60 cm⁻¹. A prefactor goes with the barrier as given, and so holds the zero-point term. The rate at 1 bar is the rate once there times the chance that a molecule is there, in equilibrium with an ideal gas, and free energies have each gas at 1 bar. The film needn't last at these temperatures.", "search": "The cells have 36 such bonds. The potential searched 24 at random, and 12 more whose tops or products were their cell's lowest in a quicker look at the rest. At the random ones it found a saddle at 14, the molecule splitting at another bond first at 3, products that didn't last at 2, the molecule falling apart once it was put there at 2, other bonds reacting too or instead at 2 and no path at 1. Those counts aren't DFT's. At each bond with a barrier the potential then tried eight more poses of the intact molecule, and any in which the film had moved far or settled was passed over. DFT relaxed the lowest if it looked likely to add at least 0.08 eV and a tenth to the barrier, beyond any lasting change of the film at the path's start. ", "summary_eV": {"the lowest top over the free gas": {"r²SCAN+rVV10": 0.59, "r²SCAN": 0.89, "rev-vdW-DF2": 0.44, "PBE0-D3(BJ)": 0.57, "note": "The path's stretches weren't all joined by saddles' own descents, so it may have a further hump."}, "the barrier at the bond with the lowest top": {"r²SCAN+rVV10": 1.02, "r²SCAN": 1.03, "rev-vdW-DF2": 0.9, "PBE0-D3(BJ)": 1.03, "note": "The path's stretches weren't all joined by saddles' own descents, so it may have a further hump."}, "the lowest energy of reaction": {"r²SCAN+rVV10": -0.92, "r²SCAN": -0.74, "rev-vdW-DF2": -0.94, "PBE0-D3(BJ)": -0.9}, "a typical top over the free gas": {"r²SCAN+rVV10": 1.29, "r²SCAN": 1.59, "rev-vdW-DF2": 1.1, "PBE0-D3(BJ)": 1.15, "note": "It's over 3 bonds."}, "a typical barrier": {"r²SCAN+rVV10": 0.26, "r²SCAN": 0.28, "rev-vdW-DF2": 0.13, "PBE0-D3(BJ)": 0.31, "note": "It's over 3 bonds."}, "a typical energy of reaction": {"r²SCAN+rVV10": -0.3, "r²SCAN": -0.11, "rev-vdW-DF2": -0.37, "PBE0-D3(BJ)": -0.35, "note": "It's over 3 bonds."}}, "methods_agree_on": {"the sign of the lowest energy of reaction": true, "the sign of a typical energy of reaction": true, "the order of the bonds' tops": true, "the order of their energies of reaction": true}, "bonds": [{"cell": 1, "atoms_M_and_X": [38, 9], "chosen_for": "being typical", "outcome": "The path has one saddle.", "over_the_free_gas_and_the_bare_film_eV": {"before the top": {"r²SCAN+rVV10": 0.81, "r²SCAN": 1.08, "rev-vdW-DF2": 0.78, "PBE0-D3(BJ)": 0.61}, "top": {"r²SCAN+rVV10": 1.23, "r²SCAN": 1.53, "rev-vdW-DF2": 1.03, "PBE0-D3(BJ)": 1.1}, "products": {"r²SCAN+rVV10": -0.25, "r²SCAN": -0.05, "rev-vdW-DF2": -0.34, "PBE0-D3(BJ)": -0.29}}, "barrier_eV": {"r²SCAN+rVV10": 0.43, "r²SCAN": 0.45, "rev-vdW-DF2": 0.25, "PBE0-D3(BJ)": 0.49}, "r²SCAN+rVV10": {"zero-point_energies_to_add_eV": {"before the top": 0.06, "top": 0.01, "products": -0.08}, "top's_imaginary_wavenumber_with_the_rest_of_the_film_held_per_cm": 118, "bare_film": {"M's_neighbours_Å": "H 1.50, Si 2.38, Si 2.39, Si 2.41", "X's_neighbours_Å": "Si 1.50", "distances_Å": {"M–X": 1.5}, "Bader_charges": {"M": 0.58, "X": -0.64}, "gap_at_Γ_eV": {"r²SCAN+rVV10": 1.17, "PBE0-D3(BJ)": 2.23}}, "before the top": {"distances_Å": {"M–X": 1.53, "M–Y": 3.27, "Y–H": 1.33, "X–H": 1.37}, "Bader_charges": {"M": 0.46, "X": -0.63, "Y": -0.42, "H": 0.32}, "Y's_neighbours_Å": "H 1.33", "gap_at_Γ_eV": {"r²SCAN+rVV10": 1.18, "PBE0-D3(BJ)": 2.24}}, "top": {"distances_Å": {"M–X": 1.92, "M–Y": 2.69, "Y–H": 2.08, "X–H": 0.8}, "Bader_charges": {"M": 0.2, "X": -0.12, "Y": -0.67, "H": 0.01}, "gap_at_Γ_eV": {"r²SCAN+rVV10": 1.21, "PBE0-D3(BJ)": 2.27}}, "products": {"distances_Å": {"M–Y": 2.13}, "Bader_charges": {"M": 0.41, "Y": -0.78}, "Y's_neighbours_Å": "Si 2.13", "gap_at_Γ_eV": {"r²SCAN+rVV10": 1.17, "PBE0-D3(BJ)": 2.24}}, "atoms_about_M_at_the_top_Å": "Si(M) 0.00 0.00 0.00; H(H) 0.93 -1.23 1.08; H(X) 0.44 -1.73 0.71; Si -0.94 1.87 1.16; Si 1.95 -0.04 -1.40; Si -2.05 -1.25 -0.26; Cl(Y) 1.87 0.44 1.89; Si -0.97 -2.75 2.58; H -0.09 0.07 3.96; Si 1.28 -3.77 -0.84; Si 0.35 -1.34 3.93; H 1.81 -1.53 3.77; Si 0.37 -4.26 1.27; H 3.63 2.54 2.38; Si 4.50 1.65 1.55", "rates": {"25 °C": {"log10_prefactor_per_s": 13.5, "log10_rate_once_there_per_s": 6.2, "log10_rate_at_1_bar_per_s": -15.7, "its_range_over_the_methods": [-20.7, -12.2], "free_energy_of_reaction_eV": -0.2}, "400 °C": {"log10_prefactor_per_s": 13.4, "log10_rate_once_there_per_s": 10.2, "log10_rate_at_1_bar_per_s": -3.8, "its_range_over_the_methods": [-6.0, -2.3], "free_energy_of_reaction_eV": -0.1}, "900 °C": {"log10_prefactor_per_s": 13.4, "log10_rate_once_there_per_s": 11.6, "log10_rate_at_1_bar_per_s": 0.4, "its_range_over_the_methods": [-0.8, 1.3], "free_energy_of_reaction_eV": 0.0}}}}, {"cell": 1, "atoms_M_and_X": [89, 3], "chosen_for": "being typical", "outcome": "The path has one saddle.", "over_the_free_gas_and_the_bare_film_eV": {"before the top": {"r²SCAN+rVV10": 0.78, "r²SCAN": 1.05, "rev-vdW-DF2": 0.76, "PBE0-D3(BJ)": 0.59}, "top": {"r²SCAN+rVV10": 1.06, "r²SCAN": 1.35, "rev-vdW-DF2": 0.89, "PBE0-D3(BJ)": 0.93}, "products": {"r²SCAN+rVV10": -0.46, "r²SCAN": -0.28, "rev-vdW-DF2": -0.49, "PBE0-D3(BJ)": -0.51}}, "barrier_eV": {"r²SCAN+rVV10": 0.28, "r²SCAN": 0.3, "rev-vdW-DF2": 0.14, "PBE0-D3(BJ)": 0.34}, "r²SCAN+rVV10": {"zero-point_energies_to_add_eV": {"before the top": 0.05, "top": 0.01, "products": -0.07}, "top's_imaginary_wavenumber_with_the_rest_of_the_film_held_per_cm": 233, "bare_film": {"M's_neighbours_Å": "H 1.50, Si 2.33, Si 2.35, Si 2.48", "X's_neighbours_Å": "Si 1.50", "distances_Å": {"M–X": 1.5}, "Bader_charges": {"M": 0.65, "X": -0.62}, "gap_at_Γ_eV": {"r²SCAN+rVV10": 1.17, "PBE0-D3(BJ)": 2.23}}, "before the top": {"distances_Å": {"M–X": 1.54, "M–Y": 3.12, "Y–H": 1.33, "X–H": 1.35}, "Bader_charges": {"M": 0.4, "X": -0.61, "Y": -0.43, "H": 0.33}, "Y's_neighbours_Å": "H 1.33", "gap_at_Γ_eV": {"r²SCAN+rVV10": 1.18, "PBE0-D3(BJ)": 2.24}}, "top": {"distances_Å": {"M–X": 1.8, "M–Y": 2.82, "Y–H": 1.93, "X–H": 0.84}, "Bader_charges": {"M": 0.12, "X": -0.23, "Y": -0.66, "H": 0.13}, "gap_at_Γ_eV": {"r²SCAN+rVV10": 1.17, "PBE0-D3(BJ)": 2.22}}, "products": {"distances_Å": {"M–Y": 2.1}, "Bader_charges": {"M": 0.46, "Y": -0.76}, "Y's_neighbours_Å": "Si 2.10", "gap_at_Γ_eV": {"r²SCAN+rVV10": 1.15, "PBE0-D3(BJ)": 2.21}}, "atoms_about_M_at_the_top_Å": "Si(M) 0.00 0.00 0.00; H(X) -0.76 1.28 1.02; H(H) -1.40 0.74 1.04; Si 1.83 1.37 0.41; Si 0.05 -1.92 1.36; Si -1.46 0.27 -2.02; Cl(Y) -2.61 -0.74 0.76; H -0.73 3.21 1.97; H -1.92 -0.59 3.62; H -3.47 1.88 1.86; H -2.88 -3.01 2.27; H -4.17 -2.67 -0.24; H -4.78 -1.42 2.48", "rates": {"25 °C": {"log10_prefactor_per_s": 13.3, "log10_rate_once_there_per_s": 8.6, "log10_rate_at_1_bar_per_s": -12.7, "its_range_over_the_methods": [-17.7, -9.9], "free_energy_of_reaction_eV": -0.4}, "400 °C": {"log10_prefactor_per_s": 13.2, "log10_rate_once_there_per_s": 11.1, "log10_rate_at_1_bar_per_s": -2.6, "its_range_over_the_methods": [-4.7, -1.3], "free_energy_of_reaction_eV": -0.3}, "900 °C": {"log10_prefactor_per_s": 13.2, "log10_rate_once_there_per_s": 12.0, "log10_rate_at_1_bar_per_s": 1.1, "its_range_over_the_methods": [-0.2, 1.8], "free_energy_of_reaction_eV": -0.2}}}}, {"cell": 1, "atoms_M_and_X": [108, 2], "chosen_for": "low products", "outcome": "The path has one saddle. The barrier counts from another minimum of the molecule's, which lies 0.35 eV under the path's start.", "over_the_free_gas_and_the_bare_film_eV": {"before the top": {"r²SCAN+rVV10": -0.15, "r²SCAN": 0.13, "rev-vdW-DF2": -0.16, "PBE0-D3(BJ)": -0.23}, "top": {"r²SCAN+rVV10": 1.03, "r²SCAN": 1.33, "rev-vdW-DF2": 0.87, "PBE0-D3(BJ)": 1.01}, "products": {"r²SCAN+rVV10": -0.92, "r²SCAN": -0.74, "rev-vdW-DF2": -0.94, "PBE0-D3(BJ)": -0.9}}, "barrier_eV": {"r²SCAN+rVV10": 1.18, "r²SCAN": 1.19, "rev-vdW-DF2": 1.02, "PBE0-D3(BJ)": 1.24}, "r²SCAN+rVV10": {"zero-point_energies_to_add_eV": {"before the top": 0.04, "top": 0.0, "products": -0.07}, "top's_imaginary_wavenumber_with_the_rest_of_the_film_held_per_cm": 600, "bare_film": {"M's_neighbours_Å": "H 1.50, Si 2.32, Si 2.36, Si 2.37", "X's_neighbours_Å": "Si 1.50", "distances_Å": {"M–X": 1.5}, "Bader_charges": {"M": 0.71, "X": -0.63}, "gap_at_Γ_eV": {"r²SCAN+rVV10": 1.17, "PBE0-D3(BJ)": 2.23}}, "before the top": {"distances_Å": {"M–X": 1.5, "M–Y": 3.77, "Y–H": 1.32, "X–H": 3.39}, "Bader_charges": {"M": 0.76, "X": -0.62, "Y": -0.4, "H": 0.32}, "Y's_neighbours_Å": "H 1.32", "gap_at_Γ_eV": {"r²SCAN+rVV10": 1.19, "PBE0-D3(BJ)": 2.25}}, "top": {"distances_Å": {"M–X": 1.77, "M–Y": 2.94, "Y–H": 1.75, "X–H": 0.87}, "Bader_charges": {"M": 0.17, "X": -0.34, "Y": -0.64, "H": 0.21}, "gap_at_Γ_eV": {"r²SCAN+rVV10": 1.09, "PBE0-D3(BJ)": 2.15}}, "products": {"distances_Å": {"M–Y": 2.1}, "Bader_charges": {"M": 0.53, "Y": -0.77}, "Y's_neighbours_Å": "Si 2.10", "gap_at_Γ_eV": {"r²SCAN+rVV10": 1.16, "PBE0-D3(BJ)": 2.22}}, "atoms_about_M_at_the_top_Å": "Si(M) 0.00 0.00 0.00; H(X) 0.06 0.97 -1.48; H(H) -0.46 0.38 -1.86; Si 2.31 -0.06 0.04; Si -0.98 1.96 0.82; Si -0.07 -2.22 0.88; H -2.16 -0.74 1.30; Cl(Y) -1.43 -0.98 -2.37; H -2.43 1.76 -1.85; H 1.30 -0.69 -3.82; H -1.37 -1.53 -5.20", "rates": {"25 °C": {"log10_prefactor_per_s": 13.4, "log10_rate_once_there_per_s": -6.5, "log10_rate_at_1_bar_per_s": -11.6, "its_range_over_the_methods": [-16.6, -8.8], "free_energy_of_reaction_eV": -0.87}, "400 °C": {"log10_prefactor_per_s": 13.1, "log10_rate_once_there_per_s": 4.3, "log10_rate_at_1_bar_per_s": -1.8, "its_range_over_the_methods": [-4.0, -0.6], "free_energy_of_reaction_eV": -0.78}, "900 °C": {"log10_prefactor_per_s": 13.1, "log10_rate_once_there_per_s": 8.0, "log10_rate_at_1_bar_per_s": 1.7, "its_range_over_the_methods": [0.4, 2.4], "free_energy_of_reaction_eV": -0.69}}}}, {"cell": 3, "atoms_M_and_X": [44, 11], "chosen_for": "a low top", "outcome": "The path has 3 saddles.", "over_the_free_gas_and_the_bare_film_eV": {"before the top": {"r²SCAN+rVV10": -0.43, "r²SCAN": -0.14, "rev-vdW-DF2": -0.46, "PBE0-D3(BJ)": -0.46}, "top": {"r²SCAN+rVV10": 0.79, "r²SCAN": 1.08, "rev-vdW-DF2": 0.66, "PBE0-D3(BJ)": 0.72}, "products": {"r²SCAN+rVV10": 0.05, "r²SCAN": 0.24, "rev-vdW-DF2": -0.08, "PBE0-D3(BJ)": 0.04}}, "barrier_eV": {"r²SCAN+rVV10": 1.23, "r²SCAN": 1.22, "rev-vdW-DF2": 1.12, "PBE0-D3(BJ)": 1.18}, "r²SCAN+rVV10": {"zero-point_energies_to_add_eV": {"before the top": 0.03, "top": -0.01, "products": -0.08}, "top's_imaginary_wavenumber_with_the_rest_of_the_film_held_per_cm": 401, "each_step's_start,_saddle_and_end_over_the_path's_start,_at_the_search's_settings,_eV": [[0.0, 1.24, 0.0], [0.0, 1.21, -1.18], [0.89, 0.94, 0.37]], "bare_film": {"M's_neighbours_Å": "H 1.49, Si 2.34, Si 2.36, Si 2.37", "X's_neighbours_Å": "Si 1.49", "distances_Å": {"M–X": 1.49}, "Bader_charges": {"M": 0.66, "X": -0.63}, "gap_at_Γ_eV": {"r²SCAN+rVV10": 1.25, "PBE0-D3(BJ)": 2.33}}, "before the top": {"distances_Å": {"M–X": 1.5, "M–Y": 4.85, "Y–H": 1.3, "X–H": 2.95}, "Bader_charges": {"M": 0.62, "X": -0.64, "Y": -0.39, "H": 0.33}, "Y's_neighbours_Å": "H 1.30", "gap_at_Γ_eV": {"r²SCAN+rVV10": 1.25, "PBE0-D3(BJ)": 2.33}}, "top": {"distances_Å": {"M–X": 1.89, "M–Y": 3.53, "Y–H": 3.05, "X–H": 0.79}, "Bader_charges": {"M": -0.11, "X": -0.02, "Y": -0.76, "H": -0.05}, "other_bonds_changed": {"made": {"Si–Cl(Y)": 1}}, "gap_at_Γ_eV": {"r²SCAN+rVV10": 0.99, "PBE0-D3(BJ)": 2.08}}, "products": {"distances_Å": {"M–Y": 2.14}, "Bader_charges": {"M": 0.42, "Y": -0.76}, "Y's_neighbours_Å": "Si 2.14", "gap_at_Γ_eV": {"r²SCAN+rVV10": 1.24, "PBE0-D3(BJ)": 2.31}}, "atoms_about_M_at_the_top_Å": "Si(M) 0.00 0.00 0.00; H(X) 0.94 -1.62 -0.26; H(H) 0.79 -1.64 0.51; Si 1.20 1.05 1.70; Si -1.79 -0.15 1.49; Si -0.58 -0.28 -2.27; H 2.48 -1.75 1.73; Cl(Y) 3.48 -0.47 -0.33; Si 0.39 -2.33 -2.93; H 1.56 -3.45 1.32; Si 3.23 0.63 -2.33; Si 0.58 -4.30 0.57; Si 0.91 -4.23 -1.71", "rates": {"25 °C": {"log10_prefactor_per_s": 13.1, "log10_rate_once_there_per_s": -7.7, "log10_rate_at_1_bar_per_s": -7.9, "its_range_over_the_methods": [-12.3, -5.9], "free_energy_of_reaction_eV": 0.11}, "400 °C": {"log10_prefactor_per_s": 12.9, "log10_rate_once_there_per_s": 3.7, "log10_rate_at_1_bar_per_s": 0.2, "its_range_over_the_methods": [-1.9, 1.2], "free_energy_of_reaction_eV": 0.21}, "900 °C": {"log10_prefactor_per_s": 12.9, "log10_rate_once_there_per_s": 7.7, "log10_rate_at_1_bar_per_s": 3.0, "its_range_over_the_methods": [1.8, 3.6], "free_energy_of_reaction_eV": 0.33}}}, "doubts": ["Some of these results are doubtful; see the notes after them."], "notes_on_the_results": {"doubts": ["The path's stretches weren't all joined by saddles' own descents, so it may have a further hump."]}}, {"cell": 3, "atoms_M_and_X": [48, 10], "chosen_for": "a low top", "outcome": "The path has 2 saddles. The barrier counts from another minimum of the molecule's, which lies 0.55 eV under the path's start.", "over_the_free_gas_and_the_bare_film_eV": {"before the top": {"r²SCAN+rVV10": -0.43, "r²SCAN": -0.14, "rev-vdW-DF2": -0.46, "PBE0-D3(BJ)": -0.46}, "top": {"r²SCAN+rVV10": 0.59, "r²SCAN": 0.89, "rev-vdW-DF2": 0.44, "PBE0-D3(BJ)": 0.57}, "products": {"r²SCAN+rVV10": -0.63, "r²SCAN": -0.45, "rev-vdW-DF2": -0.7, "PBE0-D3(BJ)": -0.61}}, "barrier_eV": {"r²SCAN+rVV10": 1.02, "r²SCAN": 1.03, "rev-vdW-DF2": 0.9, "PBE0-D3(BJ)": 1.03}, "r²SCAN+rVV10": {"zero-point_energies_to_add_eV": {"before the top": 0.03, "top": 0.01, "products": -0.08}, "top's_imaginary_wavenumber_with_the_rest_of_the_film_held_per_cm": 163, "each_step's_start,_saddle_and_end_over_the_path's_start,_at_the_search's_settings,_eV": [[0.0, 0.49, 0.47], [0.11, 0.39, -0.75]], "bare_film": {"M's_neighbours_Å": "H 1.49, Si 2.40, Si 2.44, Si 2.47", "X's_neighbours_Å": "Si 1.49", "distances_Å": {"M–X": 1.49}, "Bader_charges": {"M": 0.69, "X": -0.62}, "gap_at_Γ_eV": {"r²SCAN+rVV10": 1.25, "PBE0-D3(BJ)": 2.33}}, "before the top": {"distances_Å": {"M–X": 1.51, "M–Y": 3.92, "Y–H": 1.3, "X–H": 1.58}, "Bader_charges": {"M": 0.6, "X": -0.63, "Y": -0.38, "H": 0.33}, "Y's_neighbours_Å": "H 1.30", "gap_at_Γ_eV": {"r²SCAN+rVV10": 1.25, "PBE0-D3(BJ)": 2.33}}, "top": {"distances_Å": {"M–X": 1.77, "M–Y": 3.36, "Y–H": 1.99, "X–H": 0.84}, "Bader_charges": {"M": 0.19, "X": -0.27, "Y": -0.66, "H": 0.19}, "other_bonds_changed": {"made": {"Si–Cl(Y)": 1}}, "gap_at_Γ_eV": {"r²SCAN+rVV10": 1.13, "PBE0-D3(BJ)": 2.17}}, "products": {"distances_Å": {"M–Y": 2.12}, "Bader_charges": {"M": 0.57, "Y": -0.75}, "Y's_neighbours_Å": "Si 2.12", "gap_at_Γ_eV": {"r²SCAN+rVV10": 1.22, "PBE0-D3(BJ)": 2.29}}, "atoms_about_M_at_the_top_Å": "Si(M) 0.00 0.00 0.00; H(X) -0.21 -1.16 -1.32; H(H) 0.34 -1.68 -0.95; Si 2.34 0.47 -0.32; Si -1.54 1.41 -1.27; Si -0.87 -1.58 1.72; Cl(Y) 1.54 -2.98 -0.05; H -1.86 -1.29 -2.80; H -1.11 -3.06 -1.58; Si -0.19 -3.93 1.42; H 1.23 -4.32 -2.52; H 3.36 -4.27 -1.28", "rates": {"25 °C": {"log10_prefactor_per_s": 12.5, "log10_rate_once_there_per_s": -4.8, "log10_rate_at_1_bar_per_s": -5.0, "its_range_over_the_methods": [-9.6, -2.8], "free_energy_of_reaction_eV": -0.59}, "400 °C": {"log10_prefactor_per_s": 12.2, "log10_rate_once_there_per_s": 4.6, "log10_rate_at_1_bar_per_s": 1.1, "its_range_over_the_methods": [-1.1, 2.2], "free_energy_of_reaction_eV": -0.51}, "900 °C": {"log10_prefactor_per_s": 12.2, "log10_rate_once_there_per_s": 7.8, "log10_rate_at_1_bar_per_s": 3.3, "its_range_over_the_methods": [2.0, 3.9], "free_energy_of_reaction_eV": -0.43}}}, "doubts": ["Some of these results are doubtful; see the notes after them."], "notes_on_the_results": {"doubts": ["The path's stretches weren't all joined by saddles' own descents, so it may have a further hump."]}}, {"cell": 3, "atoms_M_and_X": [81, 9], "chosen_for": "being typical", "outcome": "The path has one saddle.", "over_the_free_gas_and_the_bare_film_eV": {"before the top": {"r²SCAN+rVV10": 1.51, "r²SCAN": 1.8, "rev-vdW-DF2": 1.38, "PBE0-D3(BJ)": 1.31}, "top": {"r²SCAN+rVV10": 1.58, "r²SCAN": 1.88, "rev-vdW-DF2": 1.37, "PBE0-D3(BJ)": 1.43}, "products": {"r²SCAN+rVV10": -0.19, "r²SCAN": 0.0, "rev-vdW-DF2": -0.27, "PBE0-D3(BJ)": -0.25}}, "barrier_eV": {"r²SCAN+rVV10": 0.07, "r²SCAN": 0.08, "rev-vdW-DF2": -0.01, "PBE0-D3(BJ)": 0.11}, "r²SCAN+rVV10": {"zero-point_energies_to_add_eV": {"before the top": 0.04, "top": 0.02, "products": -0.08}, "top's_imaginary_wavenumber_with_the_rest_of_the_film_held_per_cm": 198, "bare_film": {"M's_neighbours_Å": "H 1.49, H 1.49, Si 2.30, Si 2.30", "X's_neighbours_Å": "Si 1.49", "distances_Å": {"M–X": 1.49}, "Bader_charges": {"M": 1.36, "X": -0.63}, "gap_at_Γ_eV": {"r²SCAN+rVV10": 1.25, "PBE0-D3(BJ)": 2.33}}, "before the top": {"distances_Å": {"M–X": 1.54, "M–Y": 3.3, "Y–H": 1.4, "X–H": 1.09}, "Bader_charges": {"M": 0.9, "X": -0.57, "Y": -0.53, "H": 0.33}, "Y's_neighbours_Å": "H 1.40", "gap_at_Γ_eV": {"r²SCAN+rVV10": 1.25, "PBE0-D3(BJ)": 2.32}}, "top": {"distances_Å": {"M–X": 1.84, "M–Y": 3.41, "Y–H": 1.84, "X–H": 0.82}, "Bader_charges": {"M": 0.64, "X": -0.26, "Y": -0.67, "H": 0.18}, "gap_at_Γ_eV": {"r²SCAN+rVV10": 1.23, "PBE0-D3(BJ)": 2.31}}, "products": {"distances_Å": {"M–Y": 2.1}, "Bader_charges": {"M": 0.99, "Y": -0.78}, "Y's_neighbours_Å": "Si 2.10", "gap_at_Γ_eV": {"r²SCAN+rVV10": 1.24, "PBE0-D3(BJ)": 2.31}}, "atoms_about_M_at_the_top_Å": "Si(M) 0.00 0.00 0.00; H 1.45 0.06 -0.33; H(X) 0.15 1.76 -0.51; H 0.40 -1.54 0.92; H(H) -0.30 1.65 -1.19; Si -0.97 1.13 1.75; Si -1.56 -1.28 -1.15; H -0.57 2.56 1.74; H 1.65 1.87 -1.96; Cl(Y) -1.35 1.59 -2.70; H -2.23 2.95 -0.44; Si -3.42 -0.42 -2.17; H -0.43 3.81 -1.43; Si -3.00 0.08 -4.49; Si -2.06 3.82 -4.50", "rates": {"25 °C": {"log10_prefactor_per_s": 13.2, "log10_rate_once_there_per_s": 12.0, "log10_rate_at_1_bar_per_s": -21.5, "its_range_over_the_methods": [-26.5, -18.0], "free_energy_of_reaction_eV": -0.14}, "400 °C": {"log10_prefactor_per_s": 13.3, "log10_rate_once_there_per_s": 12.8, "log10_rate_at_1_bar_per_s": -6.4, "its_range_over_the_methods": [-8.6, -4.9], "free_energy_of_reaction_eV": -0.03}, "900 °C": {"log10_prefactor_per_s": 13.4, "log10_rate_once_there_per_s": 13.1, "log10_rate_at_1_bar_per_s": -1.1, "its_range_over_the_methods": [-2.4, -0.2], "free_energy_of_reaction_eV": 0.09}}}}], "run_times": ["r²SCAN+rVV10 relaxation of the film alone, in VASP, 3 runs (120 atoms): 260 to 339 s each on 16 vCPUs (AMD EPYC, Intel Xeon).", "a search for the reaction's paths with the learned potential PET-MAD and D3(BJ), 3 runs (122 atoms): 5,571 to 7,233 s each on 8 vCPUs (AMD EPYC).", "r²SCAN+rVV10 search for the saddle and its two sides, in VASP, with the learned potential PET-MAD choosing the steps, 6 runs (122 atoms): 3,183 to 18,367 s each on 16 vCPUs (AMD EPYC, Intel Xeon).", "r²SCAN+rVV10 relaxation of the products, in VASP, with the learned potential PET-MAD choosing the steps, 12 runs (120 atoms): 223 to 402 s each on 16 vCPUs (AMD EPYC, Intel Xeon).", "r²SCAN+rVV10 relaxation of the film once the gas is taken out, in VASP, with the learned potential PET-MAD choosing the steps, 6 runs (120 atoms): 324 to 509 s each on 16 vCPUs (AMD EPYC, Intel Xeon).", "a search for the molecule's other poses with the learned potential PET-MAD and D3(BJ), 6 runs (122 atoms): 51 to 77 s each on 4 vCPUs (AMD EPYC).", "single points in r²SCAN+rVV10, then rev-vdW-DF2, then r²SCAN, then PBE0-D3(BJ), in VASP, 22 runs (2 to 122 atoms): 162 to 4,135 s each on 16 vCPUs (AMD EPYC, Intel Xeon).", "r²SCAN+rVV10 vibrations of the reacting atoms, by finite differences, in VASP, 24 runs (120 to 122 atoms): 686 to 3,014 s each on 16 vCPUs (AMD EPYC, Intel Xeon).", "r²SCAN+rVV10 single points with no spin, opposed spins and as a triplet, in VASP, 12 runs (120 to 122 atoms): 751 to 2,035 s each on 16 vCPUs (AMD EPYC, Intel Xeon).", "r²SCAN+rVV10 relaxation of the intact molecule, in VASP, with the learned potential PET-MAD choosing the steps (122 atoms): 202 s on 16 vCPUs (AMD EPYC).", "r²SCAN+rVV10 relaxation and vibrations of the free gas, in VASP, 2 runs (2 atoms): 198 to 303 s each on 16 vCPUs (AMD EPYC, Intel Xeon)."]}